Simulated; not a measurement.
{"formula": "Zr3Fe", "space_group": "Pnma", "property": "orbital make-up of the electronic states", "method": {"name": "r²SCAN, with Löwdin's projections of the states", "program": "our DFT code", "known_error": "In our tests on 61 crystals, our DFT code and VASP agreed within 0.05 eV on a centre and 1 point on a share nine times in ten, but another choice of orbitals often changes a share by 10 to 60% of itself, and typically moves a centre by 0.1 eV, or by 0.3 for an early metal's d and 0.7 for a metal's p."}, "notes": ["Our DFT code projects the states on free atoms' orbitals, made orthogonal by Löwdin's method, and our own script averages over energy, so counts and shares are approximate.", "A shell's centre is the mean energy of the middle 80% of its filled states, over all its element's atoms, and its marks are the means around their 10% and 90% points. Its count includes its share of the bonds, so a formally empty shell has one too.", "Energies are from the Fermi level, and states are counted down to −12 eV, or −17 for Zr 4d. A shell may have gaps between its marks, so its centre is a mean and needn't be a level. Weight in a distant band can pull a mark far out, and the centre too.", "Densities of states are of both spins, and are converged to about 5%, except beside narrow peaks and in dips. Those at the Fermi level are averaged over about 0.1 eV, so beside a steep edge they take in its tail.", "The rest of the states lies in shells that aren't named, such as most elements' outer s, or in no orbital, as between the atoms. Most metals' empty p shells aren't projected on, so their neighbours' counts and shares take in part of that weight.", "The remaining notes are on the crystal's structure and ground state.", "r²SCAN puts the magnetic metals Cr, Fe and Co too low in energy beside many of their compounds, so one that has been made can seem unstable, most of all where that element is among its competing phases.", "r²SCAN can give a metal moments that are too large, or that the real one lacks, and can choose the wrong order."], "caution": "The crystal's structure or ground state is in some doubt; see the notes after the results.", "values": {"filled_shells": {"Zr 4d": {"electrons_per_atom": 3.1, "centre_eV": -1.71, "lower_mark_eV": -3.1, "upper_mark_eV": -0.4}, "Fe 3d": {"electrons_per_atom": 7.0, "centre_eV": -1.86, "lower_mark_eV": -2.9, "upper_mark_eV": -0.7}}, "states_at_the_fermi_level_per_eV_per_atom": 0.92, "mean_states_per_eV_per_atom_in_ranges_from_the_fermi_level": {"−1.5 to 0 eV": 1.19, "−0.3 to 0 eV": 0.94, "0 to 0.3 eV": 1.14, "0 to 1.5 eV": 1.11}, "shares_at_the_fermi_level_percent": {"Zr 4d": 68, "Fe 3d": 17, "the rest": 15}, "states_at_the_fermi_level_per_eV_per_atom_of_its_element": {"Zr 4d": 0.83, "Fe 3d": 0.64}}, "structure": {"cell": {"a": 6.195, "b": 9.033, "c": 5.777}, "sites": [["Zr", "4c", 0.0399, 0.25, 0.1445], ["Zr", "8d", 0.178, 0.0624, 0.6724], ["Fe", "4c", 0.3877, 0.25, 0.9321]], "relaxed_in": "r²SCAN", "starting_structure": "a calculated one from the Alexandria database"}, "ground_state": {"method": "r²SCAN", "program": "our DFT code", "energy_above_hull_meV_per_atom": 113, "magnetic_order": "antiferromagnetic"}, "notes_on_the_results": {"notes": ["Within 1.5 eV of the Fermi level the density of states, per eV and atom and averaged over about 0.1 eV, is highest (1.52) at −1.40 eV. Within 1.5 eV of the Fermi level it is lowest (0.88) at −0.05 eV.", "The remaining notes are on the crystal's structure and ground state.", "Another structure of this formula, a measured one (COD 1527778) in space group Cmcm, lies 32 meV per atom below the crystal."]}, "run_times": {"this_property": ["Our DFT code, r²SCAN single point with density of states (32 atoms, 96 k-points, 539-point k-mesh for the density of states, spin-polarised): 11 min on 16 vCPUs (Intel Xeon)."]}}